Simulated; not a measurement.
{"formula": "YNbSn", "space_group": "P4/nmm", "property": "optical response and colour of a metal", "method": {"name": "r²SCAN", "program": "dft", "known_error": "In our tests on 21 metals, its reflectance near 633 nm missed the measured one by 4 percentage points in the median, but by 19 to 28 in copper, TiN and AuAl₂, and in an earlier test by 38 in VN."}, "notes": ["The spectrum is that of independent particles, without local fields or spin–orbit coupling. The free electrons' damping isn't calculated, but taken as 0.1 eV. The transitions between bands are smeared by 0.1 eV, and their lifetimes, which would smooth peaks and dips, are left out.", "A reflectance is a flat surface's at normal incidence, and the colour is that of its mirror reflection in daylight. They and ε are means over polarisations. The film is free-standing and has that mean ε, and the sunlight is AM1.5G. The sphere is far smaller than the wavelength, and a value for a range is a mean over photon energy. The dip is the lowest clear local minimum from 390 to 750 nm, and its place is only rough.", "These are the figures of the magnetic order that is given, and can change much with that order. The plasma energy and colour can be far off if the moments are false.", "The lowest plasmon is taken as the first energy at which ε₁ rises through zero with an ε₂ under 2, or under 5 if that zero is sharp. The strongest peak of energy loss can lie far higher. Over 8 eV ε₁ often grazes zero, so the plasmon can be many eV wide, and another zero could have counted. Its energy hasn't been tested against measurement.", "The remaining notes are on the crystal's structure and ground state.", "r²SCAN can give a metal moments that are too large, or that the real one lacks, and can choose the wrong order."], "structure": {"origin_choice": 2, "cell": {"a": 4.192, "c": 8.197}, "sites": [["Y", "2c", 0.25, 0.25, 0.3508], ["Nb", "2a", 0.75, 0.25, 0], ["Sn", "2c", 0.25, 0.25, 0.7514]], "relaxed_in": "r²SCAN", "starting_structure": "a calculated one from the Alexandria database"}, "values": {"unscreened_plasma_energy_of_free_electrons_eV": 3.38, "least_unscreened_plasma_energy_over_polarisations_eV": 2.17, "polarisation_of_plasmon_and_onset": "across c", "lowest_plasmon_eV": 15.15, "interband_onset_eV": null, "reflectance_percent": {"450 nm": 53, "550 nm": 52, "633 nm": 48, "650 nm": 49}, "permittivity_at_633_nm": {"ε1": 6.4, "ε2": 18}, "dip_in_reflectance": {"wavelength_nm": 620, "reflectance_percent": 48}, "interband_ε2": {"0.5 eV": 17, "0.75 eV": 15, "1 eV": 17, "1.25 eV": 21, "1.5 eV": 25, "2 eV": 18, "3 eV": 13, "5 eV": 6.5}, "colour_CIELAB": {"L*": 77, "a*": -3, "b*": -2, "C*": 4}, "sunlight_absorbed_by_an_opaque_piece_percent": 48, "daylight_through_a_10_nm_film_percent": 21, "width_of_hyperbolic_range_eV": 0.0, "absorption_of_a_small_sphere_in_water_um2_per_um3": {"400 to 700 nm": 14, "700 to 1350 nm": 4.6}, "mean_interband_ε2_from_800_to_2500_nm": 18}, "ground_state": {"method": "r²SCAN", "program": "dft", "energy_above_hull_meV_per_atom": 49, "magnetic_order": "ferromagnetic"}, "notes_on_the_results": {"notes": ["The free electrons' plasma energy is 3.38 eV (3.8 across c and 2.2 along c). The plasmon is given for light polarised across c, where the crystal conducts best. That polarisation's ε₁ first rises through zero at 0.77 eV, but with an ε₂ of 21 that is too damped to count as a plasmon. The lowest zero that is sharp, or has little loss, is the plasmon at 15.15 eV.", "Up to 8 eV, the mean ε₂ of the transitions between bands has local peaks of 25 at 1.5 eV, 23 at 2.4 eV and 8.7 at 6.2 eV. For light polarised across c, the ε₂ of the transitions between bands is already over 1 at 0.3 eV, the lowest energy that is looked at, so no onset is given. A clear window, in which it stays under 1 just above the plasmon, is looked for only where the plasmon lies under 5 eV.", "At 633 nm, depending on the polarisation, it reflects 47% across c and 51% along c, a contrast of 4 points.", "The absorption of a small sphere of it in water has no strong, clear peak between 0.5 and 5 eV, but rises to 56 μm² per μm³ by 5 eV. The sphere's plasmon needs ε₁ near −3.5 and a small ε₂.", "From 3.04 eV to 5.18 eV, ε₁ is negative for one polarisation and positive for another, and that is the widest of several such stretches. But to count as hyperbolic it has to be larger in size than ε₂ in both, and no such range is 0.05 eV wide. Within that stretch it comes nearest at 3.48 eV, where ε is −1.4 + 9.1i across c and 0.96 + 9.2i along c."]}, "run_times": {"this_property": ["r²SCAN single point with independent-particle optics (6 atoms, 576 k-points, 101 bands, k·p interpolation between the k-points, spin-polarised): 1.8 min on 4 vCPUs (AMD EPYC)."]}}